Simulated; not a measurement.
{"formula": "Ti4AuZnN2", "space_group": "P-6m2", "property": "orbital make-up of the electronic states", "method": {"name": "r²SCAN, with Löwdin's projections of the states", "program": "our DFT code", "known_error": "In our tests on 61 crystals, our DFT code and VASP agreed within 0.05 eV on a centre and 1 point on a share nine times in ten, but another choice of orbitals often changes a share by 10 to 60% of itself, and typically moves a centre by 0.1 eV, or by 0.3 for an early metal's d and 0.7 for a metal's p."}, "notes": ["Our DFT code projects the states on free atoms' orbitals, made orthogonal by Löwdin's method, and our own script averages over energy, so counts and shares are approximate.", "A shell's centre is the mean energy of the middle 80% of its filled states, over all its element's atoms, and its marks are the means around their 10% and 90% points. Its count includes its share of the bonds, so a formally empty shell has one too.", "What a shell has below the lowest energy that is counted, as in the 2s bands of N, O and F, is left out, so its count can be short.", "In our tests against measurement (in arXiv:1505.05245 and arXiv:2007.11150), r²SCAN put the d states of Zn and Cd 1.6 to 3.2 eV too high.", "Energies are from the Fermi level, and states are counted down to −12 eV, or −17 for Zn 3d. A shell may have gaps between its marks, so its centre is a mean and needn't be a level. Weight in a distant band can pull a mark far out, and the centre too.", "Densities of states are of both spins, and are converged to about 5%, except beside narrow peaks and in dips. Those at the Fermi level are averaged over about 0.1 eV, so beside a steep edge they take in its tail.", "The rest of the states lies in shells that aren't named, such as most elements' outer s, or in no orbital, as between the atoms. Most metals' empty p shells aren't projected on, so their neighbours' counts and shares take in part of that weight.", "These states are calculated without spin–orbit coupling, which would split Au 5d."], "structure": {"cell": {"a": 3.013, "c": 13.409}, "sites": [["Ti", "2g", 0, 0, 0.336], ["Ti", "2h", "1/3", "2/3", 0.168], ["Au", "1a", 0, 0, 0], ["Zn", "1d", "1/3", "2/3", 0.5], ["N", "2i", "2/3", "1/3", 0.2522]], "relaxed_in": "r²SCAN", "starting_structure": "a calculated one from the Open Quantum Materials Database"}, "values": {"filled_shells": {"Ti 3d": {"electrons_per_atom": 2.8, "centre_eV": -2.44, "lower_mark_eV": -6.1, "upper_mark_eV": -0.4}, "Au 5d": {"electrons_per_atom": 9.6, "centre_eV": -4.91, "lower_mark_eV": -6.2, "upper_mark_eV": -3.3}, "Zn 3d": {"electrons_per_atom": 9.9, "centre_eV": -6.94, "lower_mark_eV": -7.2, "upper_mark_eV": -6.7}, "N 2p": {"electrons_per_atom": 4.1, "centre_eV": -5.59, "lower_mark_eV": -6.8, "upper_mark_eV": -4.6}}, "states_at_the_fermi_level_per_eV_per_atom": 0.38, "mean_states_per_eV_per_atom_in_ranges_from_the_fermi_level": {"−1.5 to 0 eV": 0.66, "−0.3 to 0 eV": 0.39, "0 to 0.3 eV": 0.56, "0 to 1.5 eV": 0.62}, "shares_at_the_fermi_level_percent": {"Ti 3d": 82, "Au 5d": 3, "N 2p": 2, "Zn 3d": 1, "the rest": 12}, "states_at_the_fermi_level_per_eV_per_atom_of_its_element": {"Ti 3d": 0.62, "Au 5d": 0.076, "Zn 3d": 0.02, "N 2p": 0.034}}, "ground_state": {"method": "r²SCAN", "program": "our DFT code", "energy_above_hull_meV_per_atom": 42, "magnetic_order": "none"}, "notes_on_the_results": {"notes": ["Within 1.5 eV of the Fermi level the density of states, per eV and atom and averaged over about 0.1 eV, is highest (1.13) at +1.40 eV. Within 1.5 eV of the Fermi level it is lowest (0.33) at +0.95 eV."]}, "run_times": {"this_property": ["Our DFT code, r²SCAN single point with density of states (8 atoms, 588 k-points, 3,125-point k-mesh for the density of states): 47 s on 4 vCPUs (AMD EPYC)."]}}